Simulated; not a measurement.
{"formula": "Li2Mn3CrO8", "space_group": "C2/m", "property": "refractive index and optical absorption", "method": {"name": "r²SCAN+U by independent particles, moved to HSE06's gap, without excitons, local fields, phonons or spin–orbit coupling", "program": "dft", "known_error": "We have no test on magnets, and in our tests on 54 other crystals with direct gaps over 1.2 eV, it missed the refractive index measured below the gap by 3% on average."}, "notes": ["The onsets share the error of HSE06's gap. In our tests on 44 magnetic insulators of 3d metals, HSE06 missed the measured gap, mostly an edge of absorption, by 0.7 eV on average, and was usually too wide.", "Coordinates of k are in the reciprocal axes of the conventional cell.", "The remaining notes are on the crystal's structure and ground state.", "In our tests on oxides, the gap in r²SCAN with a U missed measured ones by 0.5 eV on average, and was about as often too wide as too narrow.", "r²SCAN+U can choose the wrong magnetic order, or give one to a crystal that really has none."], "caution": "Some of these results are doubtful; see the notes after them.", "values": {"refractive_index_at_long_wavelengths": 2.21, "electronic_permittivity": 4.89, "refractive_index_at_589_nm": 2.32, "refractive_index_at_589_nm_by_polarisation": {"at 14° from a": 2.27, "at 47° from c": 2.3, "along b": 2.37}, "birefringence_at_long_wavelengths": 0.094, "birefringence_at_589_nm": 0.101, "abbe_number": null, "onset_of_direct_absorption_at_1_per_μm_eV": 2.61, "onset_above_band_gap_eV": 0.6, "onset_of_direct_absorption_at_10_per_μm_eV": 4.22, "direct_absorption_at_589_nm_per_μm": 0, "efficiency_of_an_ideal_solar_cell_0.5_μm_thick_by_direct_absorption_percent": 7.5}, "structure": {"cell": {"a": 10.078, "b": 5.715, "c": 5.781, "beta": 123.14}, "sites": [["Li", "4i", 0.3865, 0, 0.133], ["Mn", "2a", 0, 0, 0], ["Mn", "4f", 0.25, 0.25, 0.5], ["Cr", "2c", 0, 0, 0.5], ["O", "4i", 0.2367, 0, 0.71], ["O", "4i", 0.2592, 0, 0.2929], ["O", "8j", 0.024, 0.2283, 0.2667]], "relaxed_in": "r²SCAN+U (U = 1.7 eV on Mn and 1 eV on Cr)", "starting_structure": "a guess, made by putting other elements into another crystal's structure, and relaxing or resizing it with learned potentials"}, "ground_state": {"method": "r²SCAN+U", "program": "dft", "energy_above_hull_meV_per_atom": 0, "magnetic_order": "ferrimagnetic"}, "notes_on_the_results": {"notes": ["Every transition is moved up by 1.32 eV, which makes the least direct gap 2.48 eV, as in HSE06. The band gap in HSE06 is 2.01 eV, and without phonons nothing is absorbed between the two.", "The transition across r²SCAN+U's least direct gap, at a point near k = (0.7, 0.38, −0.45), is weak: its Kane energy 2|p|²/m is 0.01 eV, as a mean over polarisations. No transition at that point up to 3.0 eV higher has a mean Kane energy of 1 eV.", "Some polarisation reaches 1 per μm at 2.55 eV, and at 2.95 eV all of them do, a spread of 0.40 eV. The first polarisation lies at 49° from a and the last at 28° from c, 78° apart.", "Up to 9 eV, the mean ε₂, smoothed by 0.1 eV, has peaks of 0.50 at 3.2 eV, 6.6 at 5.5 eV, 6.3 at 7.3 eV and 6.4 at 8.1 eV.", "The mean index rises by 0.1179 from 656 to 486 nm, for an Abbe number of 11.2, which doesn't count, since the crystal absorbs at or near those wavelengths.", "Sunlight (AM1.5G) offers 14.3 mA/cm² above the band gap of 2.01 eV, of which a film 500 nm thick on a mirror, with no reflection at its front, absorbs 4.8 by direct transitions. With only the radiative loss of a perfect absorber with that gap, a film's efficiency would be 7.5%. With so indirect a gap a real film also absorbs with a phonon's help, as silicon does, and could be far more efficient. That is as uncertain as the absorption near the edge.", "The shift exceeds the gap that it corrects, so the strength of the absorption near the edge is uncertain. Where that absorption is strong, the index is uncertain too, even at long wavelengths. In a magnet one shift for all transitions is crude, and those within an ion's own shell, which colour many such crystals, are missing.", "The remaining notes are on the crystal's structure and ground state.", "In rougher runs, whose k-points may differ, another magnetic order lies only 3.6 meV per Mn or Cr atom above the one that is given, and has a gap in r²SCAN+U that is about 0.4 eV wider."]}, "run_times": {"this_property": ["HSE06 single point with band energies (14 atoms, 48 k-points, bands at 3 k-points, spin-polarised): 42 s on 16 vCPUs (Intel Xeon).", "r²SCAN+U single point with independent-particle optics (14 atoms, 320 k-points, 160-point k-mesh for the optics, 115 bands, k·p interpolation between the k-points, spin-polarised): 84 s on 16 vCPUs (Intel Xeon).", "r²SCAN+U single point with independent-particle optics (14 atoms, 320 k-points, 1 k-point for the optics, 38 empty bands, spin-polarised): 81 s on 16 vCPUs (Intel Xeon).", "Together these used 55 vCPU-minutes."]}}